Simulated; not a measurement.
{"material": "amorphous Al₅₃Hf₃₆Si₁₁ oxide", "nominal_atomic_percent": {"Al": 19.38, "Hf": 13.16, "O": 63.44, "Si": 4.02}, "how_its_cells_were_made": "The learned potential PET-MAD-S 1.6 cooled 6 melts of about 100 atoms (starting temperature 3900 to 4400 K) at 87 to 96 K/ps, with its pressure corrected to DFT's, to 45% of their starting temperature, and then to 300 K in a few ps. VASP, in r²SCAN+rVV10 without spin, then relaxed each glass's atoms and volume at 0 K. Springs kept the hot anions from pairing. So fast a quench leaves more disorder than a real glass has, and the composition may really crystallise or unmix.", "cell": "Number 4 of 6. One cell's values scatter about the glass's.", "atoms_in_the_cell": {"Al": 18, "Hf": 13, "O": 61, "Si": 4}, "structure": {"method": "A learned potential's quench, last relaxed in r²SCAN+rVV10 by our DFT code.", "cubic_cell_side_angstrom": 10.438, "positions_angstrom": {"Al": [[10.43, 0.8, 6.63], [3.84, 6.15, 6.14], [3.09, 5.72, 2.87], [4.92, 9.05, 7.01], [6.71, 2.84, 9.68], [7.19, 5.9, 10.26], [2.32, 9.79, 8.44], [0.43, 5.85, 1.02], [3.51, 0.15, 1.3], [4.29, 1.31, 5.08], [0.58, 2.67, 0.93], [10.16, 7.29, 3.04], [5.03, 0.6, 9.47], [4.66, 5.61, 10.43], [7.68, 7.07, 7.25], [8.8, 2.18, 4.15], [2.02, 1.89, 9.04], [8.55, 3.56, 1.1]], "Hf": [[4.99, 3.15, 2.22], [7.79, 9.38, 4.12], [1.0, 5.44, 5.66], [1.67, 4.83, 8.69], [7.99, 0.56, 1.1], [0.9, 10.41, 3.71], [3.95, 8.48, 4.25], [5.55, 8.46, 1.75], [7.52, 10.43, 7.7], [8.63, 3.64, 7.53], [9.83, 7.89, 9.52], [4.57, 3.64, 8.05], [6.19, 3.63, 5.5]], "O": [[5.46, 0.13, 7.87], [1.19, 9.1, 9.65], [8.36, 3.67, 9.63], [4.67, 2.47, 6.32], [9.36, 1.97, 1.12], [7.79, 5.36, 6.8], [4.67, 7.6, 5.92], [6.01, 4.67, 9.71], [1.43, 0.74, 7.69], [8.1, 3.04, 5.52], [2.08, 9.08, 4.28], [1.69, 3.38, 10.12], [1.01, 3.8, 4.63], [10.22, 4.27, 1.11], [0.14, 9.6, 5.97], [6.56, 8.41, 7.53], [6.38, 4.78, 3.74], [4.13, 4.91, 1.48], [4.25, 9.81, 2.7], [9.12, 1.56, 7.52], [3.21, 3.85, 3.36], [3.42, 8.7, 7.84], [8.46, 7.98, 5.8], [0.81, 1.23, 10.23], [3.85, 1.82, 1.57], [7.38, 9.23, 1.81], [2.38, 5.78, 7.02], [10.39, 7.31, 7.47], [1.34, 6.2, 2.48], [3.15, 0.55, 9.57], [8.6, 3.62, 3.04], [8.18, 6.74, 9.1], [0.84, 6.25, 9.81], [9.6, 9.79, 0.55], [9.82, 9.05, 3.38], [8.73, 6.32, 3.52], [6.66, 3.05, 7.74], [2.59, 1.5, 4.48], [7.09, 0.94, 9.69], [4.51, 10.08, 5.48], [9.82, 7.24, 1.18], [5.43, 2.27, 4.01], [2.66, 3.09, 7.89], [1.71, 10.09, 1.64], [4.96, 2.37, 9.57], [6.8, 2.67, 1.14], [4.04, 7.22, 2.58], [3.62, 5.28, 9.12], [8.09, 0.85, 3.21], [6.11, 8.4, 3.77], [8.94, 9.29, 8.44], [0.13, 4.43, 7.31], [2.88, 6.09, 4.65], [5.79, 6.95, 0.32], [10.25, 1.37, 4.88], [4.94, 9.87, 0.37], [7.53, 0.06, 5.7], [5.05, 4.98, 6.53], [1.15, 2.16, 2.55], [0.28, 7.14, 4.89], [7.67, 5.21, 1.39]], "Si": [[10.06, 8.09, 6.1], [2.0, 2.86, 3.76], [0.69, 10.17, 0.34], [7.83, 5.09, 3.06]]}}, "density": {"method": "The volume that VASP's r²SCAN+rVV10 gave after the learned potential's quench.", "known_error": "It was 4% from the measured density (root mean square) in 45 oxide glasses and dense films.", "g_per_cm3": 5.69}, "thermal_conductivity": {"method": "Calculated by the harmonic theory of Allen and Feldman, in r²SCAN+rVV10 without spin, by our plane-wave PAW DFT code. That relaxed the cell's atoms again at its volume, to 0.003 eV/Å, and found its force constants by perturbation theory, at 500 eV and Γ. They were interpolated to 4×4×4 wavevectors, with the long-ranged forces of the Born charges. A mode's diffusivity sums its couplings to the others by the heat flux, and we gave that sum's delta function a Gaussian's standard deviation of 1.4 meV, which is four spacings of the lower half of the modes. The modes have Bose–Einstein statistics, and the structure is frozen at every temperature. Anharmonicity, the long free paths of sound waves, any electrons' heat and a film's interfaces are left out.", "known_error": "It usually reads low, and it failed its check on films. For about 55 bulk oxide glasses at room temperature, it gave a median 0.8 of the measured value, and 0.65 to 1.1 for eight in ten. About a quarter of those were measured as diffusivities, which we multiplied by our own heat capacities. For 19 oxide and nitride films the median was 0.8 too, but that range was 0.5 to 1.6, and it predicted the changes between one laboratory's films no better than assuming none. In–Zn and In–Ga–Zn oxides read 0.45 to 0.75, and no oxide of Hf or Zr could be checked. Other temperatures are nearly unchecked, and the cold values can be much lower still, as Si₃N₄'s was at 100 K.", "at_300_k_w_per_m_k": 0.879, "along_x_y_and_z_at_300_k_w_per_m_k": [0.889, 0.836, 0.911], "by_temperature_w_per_m_k": {"100 K": 0.371, "150 K": 0.549, "200 K": 0.691, "250 K": 0.799, "300 K": 0.879, "400 K": 0.984, "500 K": 1.04, "600 K": 1.08}}, "dielectric_response": {"method": "Perturbation theory in r²SCAN+rVV10 by our DFT code, on a shifted 2×2×2 mesh, with the ions' part from the harmonic modes at Γ. One soft mode can dominate that part in a cell.", "known_error": "These weren't themselves checked against measurements. In 356 oxide cells both constants were a median 2% above those of a method in VASP, whose static constant erred by about 25% against measured oxides. That one was 1.6 to 1.8 times too high for five of nine films with much La or Zr, and only 0.4 to 0.6 of the four highest measured constants, those of Nb₂O₅, SrTa₂O₆, LaLuO₃ and a bismuth borate.", "electronic_dielectric_constant": 3.32, "static_dielectric_constant": 11.8, "mean_born_charges_e": {"Al": 2.9, "Hf": 4.65, "O": -2.06, "Si": 3.27}}, "run_times": ["r²SCAN+rVV10 relaxation, perturbation theory with a field and Allen–Feldman sums in our DFT code (96 atoms): 473 s on 16 vCPUs (AMD EPYC)."]}